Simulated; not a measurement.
{"material": "amorphous SiO₂/largely crystalline HfO₂ with an oxide layer of 75% W and 25% Na", "family": "dipole layers between amorphous silica and largely crystalline hafnia", "design": {"dopant": "W", "codopant": "Na", "share": 25}, "added_cations_1e14_per_cm2": {"Na": 1.81, "W": 5.44}, "method": "Learned potentials made this structure. NEP89 quenched the two films, and PET-MAD relaxed them, and then, with every mass set to 25 u, melted the middle of the stack at 5000 K, held it at 3200 K for 4.5 ps, cooled it to 1400 K in 9 ps and then to 100 K, and relaxed it. r²SCAN at 500 eV (PAW, Γ point, dipole correction) then relaxed it for up to 12 steps, towards 0.12 eV/Å. Atoms tagged 0 stayed where the potentials put them, and those tagged 2 moved as one body. The undoped stacks' and crystalline oxides' values were calculated beforehand in the DFT code, with the same PAW files. A threshold shift is the vacuum step of a blank, which is the same stack with a layer of HfO₂, less this stack's.", "check_against_measurements": "This method missed its check: for six elements, differences between mean shifts were 0.32 V off, where 0.25 was allowed and predicting no change gives 0.44. That supports a large change's direction, and not its size. The other quantities are unchecked. No measured shift was compared for Na. No measured shift was compared for W.", "limits": "There is no silicon channel, gate metal or fixed charge, and the layer was put at the interface by hand. The potentials have no explicit long-range electrostatics. PET-MAD's energies favour large dipoles more than r²SCAN's do, so it probably exaggerates differences between layers. The slab's free faces can set its gap. The melt's height is fixed by an assumed volume for each oxide, which the added thickness mostly repeats.", "note": "This is one small glass. Its step scatters from glass to glass by 0.6 to 1.2 V, depending on the layer, so only the mean of many is a prediction. A state's shares are as the DFT code divides it among the atoms, and another division would give other shares.", "zero_of_the_shifts": "The blank only adds HfO₂ to HfO₂, which should shift nothing, yet its vacuum step lies 0.26 ± 0.05 V from that of the stack with no layer, for an unknown cause. So the zero of these shifts is unsure by about that much, and those from the blank were mostly more negative than the measured ones.", "threshold_shift_of_all_cells_V": {"mean": -0.614, "standard_error": 0.08, "cells": 126, "mean_from_the_stack_with_no_layer": -0.355}, "r2SCAN": {"vacuum_step_hafnia_less_silica_eV": -0.905, "slab_gap_eV": 2.742, "highest_filled_state_shares": {"O": 0.96, "Si": 0.0, "Hf": 0.04, "W": 0.01, "Na": 0.0}, "lowest_empty_state_shares": {"O": 0.41, "Si": 0.02, "Hf": 0.02, "W": 0.56, "Na": 0.0}, "threshold_shift_V": -0.952, "largest_force_left_eV_per_angstrom": 0.101, "dopants": {"Na": {"effective_coordination_number": 3.75, "oxygen_bond_angstrom": 2.478, "share_of_its_oxygens_on_Si": 0.25, "share_of_its_oxygens_on_Hf": 0.38}, "W": {"effective_coordination_number": 4.63, "oxygen_bond_angstrom": 1.838, "share_of_its_oxygens_on_Si": 0.32, "share_of_its_oxygens_on_Hf": 0.46}}, "Si_O_Si_bridges": 43, "oxygens_on_one_Si": 10, "O_O_bonds": 0}, "structure_from_the_learned_potentials": {"cell_angstrom": [10.5, 10.5, 30.0], "elements": "O O Si O Si O O O O O Si Si O O O O O O O Si O O Si O O O O O Si O O O O Si O Si O Si O O Si O O O Si O O O Si O Si Si Si Si Si O O O O O O O O O Si Si Si Si O Si O Si Hf O O O Hf Hf O O O O O O Hf Hf O O O O O O O O O O O O O O O Hf Hf O O Hf Hf O O Hf Hf O O O Hf O O Hf Hf Hf O Hf O O O O O Hf O O Hf Hf O Hf O O O O Hf Hf O O Hf Hf W W O Na O O O O O O W O W O O O Na O O O O O O W W O O", "tags": "000100110111100000111011001101010000010101100100101111111100111110000000112212212121222121111221222222112111122221221122112121122211211112121112111111111111111111111111111", "positions_angstrom": [[3.497, 2.172, 6.17], [4.709, 10.22, 8.497], [0.591, 2.062, 8.532], [7.416, 2.561, 9.059], [2.102, 1.363, 6.18], [1.678, 7.81, 5.072], [0.875, 2.032, 10.097], [3.01, 3.503, 10.902], [9.574, 1.588, 8.188], [8.395, 0.584, 10.495], [6.94, 3.976, 9.605], [9.362, 5.047, 11.459], [5.634, 3.893, 10.552], [1.025, 2.388, 5.515], [9.637, 4.157, 6.263], [4.038, 8.484, 5.724], [7.383, 0.137, 8.139], [5.687, 0.768, 6.33], [4.39, 5.159, 12.461], [4.217, 4.532, 10.99], [9.921, 6.322, 10.511], [10.448, 8.305, 8.805], [4.618, 1.006, 9.503], [8.18, 4.486, 10.514], [1.365, 6.654, 7.453], [8.922, 6.267, 7.884], [7.849, 7.757, 9.726], [2.362, 7.902, 9.748], [2.509, 8.99, 5.83], [6.925, 9.224, 11.663], [2.26, 10.498, 5.305], [3.238, 1.02, 10.35], [4.19, 7.248, 8.101], [8.236, 1.189, 9.007], [9.948, 6.637, 5.537], [6.011, 10.142, 7.471], [7.526, 5.428, 5.843], [3.878, 7.272, 9.644], [5.747, 3.474, 6.245], [5.093, 8.061, 10.348], [4.978, 2.168, 6.785], [8.9, 5.564, 12.916], [10.473, 3.934, 11.899], [4.911, 2.234, 8.428], [9.001, 5.64, 6.392], [6.612, 6.552, 11.73], [5.216, 6.1, 6.205], [1.629, 1.094, 7.729], [0.436, 2.92, 13.138], [0.963, 3.523, 7.892], [5.691, 5.989, 12.953], [9.276, 7.146, 9.2], [7.458, 8.423, 15.776], [2.219, 2.113, 11.001], [6.644, 7.886, 10.828], [3.78, 5.74, 10.045], [5.11, 7.294, 13.744], [1.658, 2.004, 12.512], [6.573, 4.87, 8.298], [2.074, 9.091, 7.383], [7.307, 0.991, 12.846], [5.779, 0.911, 10.63], [9.495, 9.632, 13.063], [7.198, 5.426, 16.403], [7.053, 0.309, 11.401], [6.244, 4.941, 6.691], [4.938, 7.596, 6.733], [1.471, 7.997, 8.378], [6.199, 8.6, 7.005], [1.042, 6.544, 5.854], [1.518, 5.007, 5.57], [0.704, 3.779, 6.29], [9.861, 9.346, 20.796], [9.885, 1.689, 19.725], [6.371, 6.532, 23.113], [9.871, 4.009, 22.923], [6.316, 4.095, 20.776], [8.121, 5.417, 23.405], [8.117, 9.296, 24.858], [9.374, 9.901, 18.805], [6.371, 4.008, 22.921], [8.157, 4.858, 21.298], [2.871, 6.532, 23.114], [1.095, 2.711, 21.556], [4.62, 5.418, 23.405], [1.119, 0.17, 23.39], [8.124, 6.857, 24.925], [2.133, 3.483, 17.071], [9.87, 1.289, 23.105], [2.671, 4.099, 19.786], [8.094, 10.222, 21.228], [0.891, 8.721, 16.809], [4.666, 2.767, 21.181], [4.618, 9.297, 24.862], [4.621, 6.856, 24.928], [1.304, 5.784, 21.209], [6.368, 9.26, 22.909], [4.619, 4.043, 24.874], [9.871, 6.535, 23.103], [4.618, 1.601, 24.919], [9.871, 9.263, 22.907], [6.371, 8.007, 24.495], [2.62, 7.819, 17.697], [2.576, 1.455, 19.788], [2.871, 9.258, 22.908], [0.11, 6.197, 19.513], [9.531, 3.21, 21.069], [7.583, 2.444, 20.676], [4.567, 0.02, 21.29], [1.12, 5.417, 23.403], [9.871, 8.005, 24.49], [1.121, 4.044, 24.875], [1.12, 1.601, 24.921], [4.746, 5.389, 21.283], [2.871, 8.006, 24.496], [2.87, 1.284, 23.103], [9.968, 5.648, 15.456], [7.868, 0.964, 19.328], [9.871, 2.751, 24.503], [6.37, 2.75, 24.501], [10.404, 4.155, 19.598], [0.894, 2.592, 18.542], [8.119, 4.043, 24.877], [6.716, 7.438, 19.985], [2.869, 4.008, 22.92], [9.527, 7.52, 20.464], [7.843, 7.263, 14.707], [4.619, 0.168, 23.389], [1.116, 6.856, 24.925], [6.37, 1.284, 23.107], [6.046, 9.096, 20.78], [3.201, 6.338, 20.413], [8.12, 1.601, 24.923], [2.939, 9.741, 20.41], [1.645, 7.729, 19.571], [0.728, 0.83, 17.578], [6.375, 10.219, 19.223], [1.119, 9.296, 24.861], [7.028, 6.576, 18.292], [8.12, 0.171, 23.39], [3.401, 8.233, 15.843], [9.616, 0.395, 15.616], [8.247, 3.916, 17.342], [2.87, 2.75, 24.499], [3.67, 8.435, 14.077], [2.851, 2.812, 20.979], [2.54, 5.604, 15.42], [4.812, 5.739, 16.033], [0.873, 3.669, 14.488], [8.769, 8.698, 16.691], [2.267, 8.037, 13.119], [1.097, 5.997, 17.599], [7.383, 9.814, 14.885], [6.507, 5.04, 13.913], [1.206, 4.74, 16.128], [1.116, 10.192, 21.23], [10.165, 9.921, 17.105], [3.2, 9.494, 18.492], [4.142, 8.092, 20.772], [8.872, 5.882, 18.331], [0.518, 8.172, 11.828], [6.561, 4.639, 18.83], [3.832, 6.454, 18.494], [10.193, 3.496, 17.154], [7.655, 2.098, 17.757], [4.113, 10.048, 13.718], [8.326, 3.647, 15.238], [8.291, 5.396, 14.726], [8.707, 0.351, 13.952], [6.345, 7.892, 16.807], [9.73, 1.851, 13.448]]}, "structure_after_r2SCAN": {"cell_angstrom": [10.5, 10.5, 30.0], "elements": "O O Si O Si O O O O O Si Si O O O O O O O Si O O Si O O O O O Si O O O O Si O Si O Si O O Si O O O Si O O O Si O Si Si Si Si Si O O O O O O O O O Si Si Si Si O Si O Si Hf O O O Hf Hf O O O O O O Hf Hf O O O O O O O O O O O O O O O Hf Hf O O Hf Hf O O Hf Hf O O O Hf O O Hf Hf Hf O Hf O O O O O Hf O O Hf Hf O Hf O O O O Hf Hf O O Hf Hf W W O Na O O O O O O W O W O O O Na O O O O O O W W O O", "tags": "000100110111100000111011001101010000010101100100101111111100111110000000112212212121222121111221222222112111122221221122112121122211211112121112111111111111111111111111111", "positions_angstrom": [[3.497, 2.172, 6.17], [4.709, 10.22, 8.497], [0.591, 2.062, 8.532], [7.448, 2.579, 9.071], [2.102, 1.363, 6.18], [1.678, 7.81, 5.072], [0.914, 2.076, 10.093], [3.044, 3.614, 10.819], [9.574, 1.588, 8.188], [8.434, 0.572, 10.476], [6.977, 3.997, 9.613], [9.395, 5.165, 11.433], [5.661, 3.889, 10.524], [1.025, 2.388, 5.515], [9.637, 4.157, 6.263], [4.038, 8.484, 5.724], [7.383, 0.137, 8.139], [5.687, 0.768, 6.33], [4.58, 5.005, 12.571], [4.298, 4.572, 11.044], [9.936, 6.388, 10.457], [10.448, 8.305, 8.805], [4.646, 1.011, 9.516], [8.21, 4.52, 10.539], [1.365, 6.654, 7.453], [8.922, 6.267, 7.884], [7.853, 7.815, 9.7], [2.389, 7.932, 9.73], [2.509, 8.99, 5.83], [7.007, 9.251, 11.718], [2.26, 10.498, 5.305], [3.284, 1.097, 10.383], [4.19, 7.248, 8.101], [8.236, 1.189, 9.007], [9.948, 6.637, 5.537], [6.011, 10.142, 7.471], [7.526, 5.428, 5.843], [3.927, 7.37, 9.656], [5.747, 3.474, 6.245], [5.148, 8.219, 10.288], [4.978, 2.168, 6.785], [8.966, 5.838, 12.843], [10.586, 4.158, 11.871], [4.911, 2.234, 8.428], [9.001, 5.64, 6.392], [6.588, 6.578, 11.655], [5.216, 6.1, 6.205], [1.629, 1.094, 7.729], [0.601, 3.221, 13.144], [0.963, 3.523, 7.892], [5.706, 6.112, 12.959], [9.268, 7.191, 9.172], [7.807, 8.872, 15.838], [2.265, 2.218, 10.988], [6.666, 7.957, 10.823], [3.919, 5.904, 10.25], [4.938, 7.468, 13.411], [1.738, 2.202, 12.517], [6.573, 4.87, 8.298], [2.074, 9.091, 7.383], [7.429, 1.134, 12.794], [5.832, 0.89, 10.614], [9.642, 9.964, 12.979], [7.563, 5.947, 16.452], [7.11, 0.338, 11.424], [6.244, 4.941, 6.691], [4.938, 7.596, 6.733], [1.471, 7.997, 8.378], [6.199, 8.6, 7.005], [1.042, 6.544, 5.854], [1.518, 5.007, 5.57], [0.704, 3.779, 6.29], [10.4, 9.922, 20.751], [10.431, 2.169, 19.719], [6.925, 7.101, 23.079], [10.425, 4.578, 22.889], [6.855, 4.615, 20.782], [8.674, 5.985, 23.371], [8.67, 9.864, 24.825], [9.833, 10.42, 18.751], [6.924, 4.576, 22.887], [8.716, 5.389, 21.251], [3.424, 7.1, 23.081], [1.66, 3.289, 21.554], [5.174, 5.986, 23.371], [1.673, 0.738, 23.357], [8.677, 7.426, 24.891], [2.558, 3.973, 16.952], [10.423, 1.857, 23.071], [3.302, 4.733, 19.744], [8.621, 10.765, 21.197], [1.352, 9.132, 16.915], [5.186, 3.306, 21.185], [5.172, 9.865, 24.829], [5.174, 7.425, 24.894], [1.834, 6.339, 21.154], [6.921, 9.829, 22.876], [5.172, 4.612, 24.84], [10.424, 7.103, 23.069], [5.172, 2.17, 24.886], [10.424, 9.832, 22.874], [6.925, 8.575, 24.462], [3.269, 8.44, 17.634], [3.083, 2.082, 19.701], [3.424, 9.826, 22.875], [0.626, 6.707, 19.428], [10.096, 3.747, 21.037], [8.135, 2.982, 20.651], [5.125, 0.602, 21.254], [1.673, 5.986, 23.37], [10.424, 8.573, 24.456], [1.675, 4.612, 24.842], [1.673, 2.169, 24.888], [5.302, 5.953, 21.25], [3.424, 8.575, 24.462], [3.423, 1.852, 23.07], [10.246, 6.103, 15.325], [8.377, 1.491, 19.306], [10.424, 3.319, 24.469], [6.924, 3.318, 24.467], [10.962, 4.644, 19.528], [1.316, 3.027, 18.389], [8.672, 4.611, 24.844], [7.285, 7.978, 20.015], [3.422, 4.576, 22.886], [10.138, 8.099, 20.39], [8.124, 7.743, 14.701], [5.172, 0.736, 23.355], [1.669, 7.424, 24.891], [6.923, 1.853, 23.073], [6.602, 9.642, 20.765], [3.74, 6.877, 20.348], [8.673, 2.17, 24.89], [3.519, 10.335, 20.401], [2.215, 8.145, 19.396], [1.102, 1.295, 17.41], [6.888, 10.752, 19.198], [1.672, 9.864, 24.828], [7.426, 7.09, 18.312], [8.674, 0.739, 23.356], [3.729, 8.872, 15.683], [10.071, 0.59, 15.434], [8.67, 4.461, 17.366], [3.424, 3.318, 24.465], [3.737, 8.794, 13.884], [3.386, 3.422, 20.912], [2.847, 6.023, 15.206], [5.072, 5.471, 16.267], [1.129, 4.035, 14.412], [9.176, 9.057, 16.71], [2.153, 8.516, 13.21], [1.476, 6.414, 17.446], [7.658, 10.288, 15.019], [6.618, 5.524, 14.104], [1.548, 5.202, 16.022], [1.679, 10.718, 21.173], [10.582, 10.311, 17.039], [3.774, 10.086, 18.468], [4.67, 8.656, 20.706], [9.297, 6.378, 18.346], [0.266, 8.089, 12.17], [7.003, 5.13, 18.828], [4.432, 7.009, 18.408], [10.591, 3.964, 17.081], [8.121, 2.63, 17.763], [4.325, 10.27, 13.248], [8.577, 4.131, 15.27], [8.521, 5.856, 14.717], [8.911, 0.684, 13.906], [6.697, 8.427, 16.895], [9.807, 2.258, 13.473]]}, "run_times": ["melt and quench of 2 cells with the learned potential PET-MAD, 64 runs (171 atoms): 2,325 to 6,696 s each on 4 vCPUs (AMD EPYC, Intel Xeon).", "r²SCAN relaxation, 127 runs (171 atoms): 141 to 1,203 s each on 16 vCPUs (AMD EPYC, Intel Xeon).", "HSE06 single point, 4 runs (171 atoms): 728 to 1,085 s each on 16 vCPUs (AMD EPYC, Intel Xeon)."]}